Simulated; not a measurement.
{"formula": "PdCuAsO", "space_group": "P4/nmm", "property": "relaxed structure and formation energy", "method": {"name": "r²SCAN", "program": "dft", "known_error": "On compounds other than oxides and halides in our tests, it missed measured formation enthalpies by 0.06 eV per atom and volumes by 1.6% on average. Its competing phases and elements may have used any of our builds. Put on one zero, their energies agreed within 0.13 meV per atom in nine of ten, but about one magnetic run in fifty ended in another state."}, "notes": ["A learned potential took the relaxation's first steps, and DFT finished it. No distortion of lower symmetry was looked for, except any that an order of spins or orbitals brings, so the crystal may be unstable against one.", "The hull is built from a list of measured and predicted phases of these elements, in the same method. Most of those were relaxed by a learned potential and then loosely by DFT, which in a few left the potential's cell as it was.", "In our tests the cohesive energies of 22 transition metals missed by 0.4 eV per atom on average, and a compound carries its elements' errors in proportion.", "The states at the Fermi level are averaged over about 0.1 eV.", "Our list of phases has no other structure of this formula, so none was compared.", "r²SCAN binds monovalent Cu in oxides too weakly against divalent Cu and the metal, by about 0.1 eV for each Cu atom in our test against measurement. So it makes Cu₂O unstable against CuO and Cu, though the real one is stable."], "caution": "Some of these results are doubtful; see the notes after them.", "structure": {"origin_choice": 2, "cell": {"a": 3.914, "c": 8.674}, "sites": [["Pd", "2a", 0.75, 0.25, 0], ["Cu", "2c", 0.25, 0.25, 0.4692], ["As", "2c", 0.25, 0.25, 0.1727], ["O", "2b", 0.75, 0.25, 0.5]], "relaxed_in": "r²SCAN", "before_relaxation": {"source": "a calculated one from the Open Quantum Materials Database", "space_group": "P4/nmm", "origin_choice": 2, "cell": {"a": 3.938, "c": 8.408}, "sites": [["Pd", "2a", 0.75, 0.25, 0], ["Cu", "2c", 0.25, 0.25, 0.4767], ["As", "2c", 0.25, 0.25, 0.181], ["O", "2b", 0.75, 0.25, 0.5]]}}, "values": {"formation_energy_eV_per_atom": -0.345, "energy_above_hull_meV_per_atom": 310, "cohesive_energy_eV_per_atom": 3.77, "band_gap_eV": 0.0, "states_at_fermi_level_per_eV_per_atom": 0.55, "unenhanced_sommerfeld_coefficient_mJ_per_K2_per_mol_of_atoms": 1.3, "density_g_per_cm3": 6.52, "volume_Å3_per_atom": 16.61, "magnetic_order": "antiferromagnetic", "kind_of_order_is_decided_in_this_method": true, "net_moment_μB_per_formula_unit": 0.0, "dimensions_of_bonding": 3, "is_polar": false, "nearest_neighbours_Å": {"Cu–O": 1.98, "Pd–As": 2.46}, "neighbours": {"Pd": "4 As at 2.46 Å and 4 Pd at 2.77 Å [PdAs₄ tetrahedron, angles 105 to 112°]", "Cu": "4 O at 1.98 Å and 1 As at 2.57 Å [CuO₄As square pyramid]", "As": "4 Pd at 2.46 Å and 1 Cu at 2.57 Å", "O": "4 Cu at 1.98 Å"}, "shortest_distances_of_other_pairs_Å": {"Cu–Cu": 2.82}, "lowest_mixture_of_other_formulas": [{"formula": "As2O3", "space_group": "P2_1/c", "share_of_atoms": 0.417, "formation_energy_eV_per_atom": -1.265, "structure_is_from": "the Materials Project"}, {"formula": "Pd7As3", "space_group": "R-3", "share_of_atoms": 0.278, "formation_energy_eV_per_atom": -0.376, "structure_is_by_analogy": true}, {"formula": "PdCu3", "space_group": "P4/mmm", "share_of_atoms": 0.222, "formation_energy_eV_per_atom": -0.102, "structure_is_from": "the Materials Project"}, {"formula": "Cu", "share_of_atoms": 0.083}], "energy_above_that_mixture_meV_per_atom": 310}, "notes_on_the_results": {"notes": ["Through its 4 As, Pd shares edges with 4 Pd, and corners with 4 Pd (Pd–As–Pd 105°) and 4 Cu. Through its 1 As and 4 O, Cu shares edges with 4 Cu, and corners with 4 Pd and 4 Cu (Cu–O–Cu 164°).", "The formation energy is relative to fcc Pd (ferromagnetic in r²SCAN, unlike the real metal; the moments lower that metal by about 10 meV per Pd atom), fcc Cu, black As (not its usual form) and O₂ molecules.", "Only some starts reach its moments, and DFT often gives such a metal moments that the real one lacks, so this one's may not be real."]}, "run_times": {"relaxation_and_ground_state": ["The learned potential PET-MAD, first guess at the structure, which DFT may not use (8 atoms): 18 s on 4 vCPUs (AMD EPYC).", "r²SCAN single point, 11 runs: from 8 s (8 atoms, 256 k-points, light settings) to 33 s (16 atoms, 128 k-points, spin-polarised, light settings) on 4 vCPUs (AMD EPYC), summing to 3.5 min.", "r²SCAN single point, 3 runs (16 atoms, spin-polarised): from 18 s (128 k-points, light settings) to 47 s (384 k-points) on 16 vCPUs (AMD EPYC), summing to 92 s.", "r²SCAN relaxation, 8 runs: from 11 s (8 atoms, 648 k-points, 5 steps) to 2.4 min (16 atoms, 384 k-points, spin-polarised, 6 steps) on 16 vCPUs, summing to 4.3 min.", "r²SCAN single point with band energies (16 atoms, 384 k-points, bands at 180 k-points, spin-polarised): 43 s on 16 vCPUs (AMD EPYC).", "Together these used 2.0 vCPU-hours."]}}